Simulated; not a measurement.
{"formula": "Mg5Ag", "space_group": "R32", "property": "optical response and colour of a metal", "method": {"name": "r²SCAN", "program": "dft", "known_error": "In our tests on 21 metals, its reflectance near 633 nm missed the measured one by 4 percentage points in the median, but by 19 to 28 in copper, TiN and AuAl₂, and in an earlier test by 38 in VN."}, "notes": ["The spectrum is that of independent particles, without local fields or spin–orbit coupling. The free electrons' damping isn't calculated, but taken as 0.1 eV. The transitions between bands are smeared by 0.1 eV, and their lifetimes, which would smooth peaks and dips, are left out.", "A reflectance is a flat surface's at normal incidence, and the colour is that of its mirror reflection in daylight. They and ε are means over polarisations. The film is free-standing and has that mean ε, and the sunlight is AM1.5G. The sphere is far smaller than the wavelength, and a value for a range is a mean over photon energy.", "The lowest plasmon is taken as the first energy at which ε₁ rises through zero with an ε₂ under 2, or under 5 if that zero is sharp. The strongest peak of energy loss can lie far higher. Over 8 eV ε₁ often grazes zero, so the plasmon can be many eV wide, and another zero could have counted. Its energy hasn't been tested against measurement."], "caution": "The crystal's structure or ground state is in some doubt; see the notes after the results.", "structure": {"cell": {"a": 5.373, "c": 14.881}, "sites": [["Mg", "6c", 0, 0, 0.1646], ["Mg", "9d", 0.6574, 0, 0], ["Ag", "3b", 0, 0, 0.5]], "relaxed_in": "r²SCAN", "starting_structure": "a calculated one from the Alexandria database"}, "values": {"unscreened_plasma_energy_of_free_electrons_eV": 6.27, "least_unscreened_plasma_energy_over_polarisations_eV": 6.07, "polarisation_of_plasmon_and_onset": "none, as they are those of the mean ε", "lowest_plasmon_eV": 10.76, "interband_onset_eV": null, "reflectance_percent": {"450 nm": 88, "550 nm": 88, "633 nm": 87, "650 nm": 87}, "permittivity_at_633_nm": {"ε1": -36, "ε2": 17}, "interband_ε2": {"0.5 eV": 49, "0.75 eV": 21, "1 eV": 36, "1.25 eV": 98, "1.5 eV": 58, "2 eV": 15, "3 eV": 3.3, "5 eV": 0.72}, "plasmonic_quality_−ε1/ε2_at_633_nm": 2.1, "colour_CIELAB": {"L*": 95, "a*": 0, "b*": 0, "C*": 1}, "sunlight_absorbed_by_an_opaque_piece_percent": 17, "daylight_through_a_10_nm_film_percent": 18, "width_of_hyperbolic_range_eV": 0.0, "absorption_of_a_small_sphere_in_water_um2_per_um3": {"400 to 700 nm": 5.3, "700 to 1350 nm": 1.8}, "mean_interband_ε2_from_800_to_2500_nm": 52}, "ground_state": {"method": "r²SCAN", "program": "dft", "energy_above_hull_meV_per_atom": 37, "magnetic_order": "none"}, "notes_on_the_results": {"notes": ["The free electrons' plasma energy is 6.27 eV (6.1 across c and 6.7 along c). The mean ε₁ first rises through zero at 0.93 eV, but with an ε₂ of 32 that is too damped to count as a plasmon. The lowest zero that is sharp, or has little loss, is the plasmon at 10.76 eV.", "Up to 8 eV, the mean ε₂ of the transitions between bands has a local peak of 98 at 1.3 eV. It is already over 1 at 0.3 eV, the lowest energy that is looked at, so no onset is given. But it falls under 1 higher up. Counting only energies below 5 eV, it stays there longest from 4.41 eV, and that stretch lasts up to 19 eV, as far as is looked. A clear window, in which it stays under 1 just above the plasmon, is looked for only where the plasmon lies under 5 eV.", "Between 0.5 and 5 eV, a small sphere of it in water absorbs with its most prominent peak at 0.95 eV, where its cross-section for each volume is 3.4 μm² per μm³ and ε is −3.9 + 24i for the polarisation that absorbs most. By 5 eV that cross-section has risen further, to 707. The sphere's plasmon needs ε₁ near −3.5 and a small ε₂.", "From 0.85 eV to 0.96 eV, ε₁ is negative for one polarisation and positive for another, and that is the widest of several such stretches. But to count as hyperbolic it has to be larger in size than ε₂ in both, and no such range is 0.05 eV wide. Within that stretch it comes nearest at 0.93 eV, where ε is −9.4 + 23i across c and 16 + 49i along c.", "The remaining notes are on the crystal's structure and ground state.", "Another structure of this formula, one from the Materials Project in space group P-62m, lies 7 meV per atom below the crystal."]}, "run_times": {"this_property": ["r²SCAN single point with independent-particle optics (6 atoms, 448 k-points, 72 bands, k·p interpolation between the k-points): 69 s on 4 vCPUs (Intel Xeon)."]}}